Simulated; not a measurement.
{"formula": "Cu3Au", "space_group": "Pm-3m", "property": "relaxed structure and ground state", "method": {"name": "vdW-DF3-opt2", "program": "VASP 6.6.1", "in_general": "The crystal is relaxed with density functional theory in VASP, a plane-wave PAW code, using vdW-DF3-opt2, a nonlocal van der Waals functional, with spin. DFT starts from a learned potential's guess (PET-MAD or PET-OMat) where that lies near the starting structure, and from the starting structure too where the guess goes far. A few collinear magnetic orders are tried wherever a moment survives, and the relaxation keeps the starting symmetry unless such an order lowers it. All this is at 0 K, for perfectly ordered crystals, without zero-point energy, spin–orbit coupling or a Hubbard U. VASP gives the energies, forces and stresses, and our own optimiser moves the atoms and the cell, with the stress corrected for the finite cutoff."}, "values": {"volume_Å3_per_atom": 13.21, "density_g_per_cm3": 12.18, "formation_energy_eV_per_atom": -0.044, "band_gap_eV": 0.0, "magnetic_order": "none"}, "structure": {"cell": {"a": 3.753}, "sites": [["Cu", "3c", 0, 0.5, 0.5], ["Au", "1a", 0, 0, 0]], "relaxed_in": "vdW-DF3-opt2", "starting_structure": "a measured one from the Crystallography Open Database", "before_relaxation": {"space_group": "Pm-3m", "cell": {"a": 3.74}, "sites": [["Cu", "3c", 0, 0.5, 0.5], ["Au", "1a", 0, 0, 0]]}}, "measured": ["Measured at an unlisted temperature: a = 3.740 Å (Crystal Structures, page 89, 1973; COD 9013496). The relaxed volume is 1.1% larger."], "notes_on_the_results": {"notes": ["Relaxed Cu₃Au: space group Pm-3m, 4 atoms in the primitive cell, 13.21 Å³ per atom, 12.18 g/cm³", "Neighbours: Cu has 8 Cu at 2.65 Å and 4 Au at 2.65 Å [cuboctahedron]. Au has 12 Cu at 2.65 Å [cuboctahedron]. The shortest Au–Au distance is 3.75 Å.", "Formation energy: −0.044 eV per atom, from fcc Cu (space group Fm-3m) and fcc Au (space group Fm-3m).", "Magnetism: no moments. No lower state came from starting with parallel spins.", "Band gap (vdW-DF3-opt2): none, so it is a metal. The density of states at the Fermi level, averaged over about 0.1 eV, is 0.27 per eV per atom."]}, "run_times": {"this_calculation": ["VASP, vdW-DF3-opt2 single point, 3 runs (4 atoms, light settings): from 19 s (5×5×5 k-mesh, spin-polarised) to 28 s (500 k-points, spin-polarised) on 16 vCPUs (AMD EPYC), summing to 66 s.", "The learned potential PET-OMat, finite-difference Hessian to precondition DFT's relaxation, 2 runs (4 atoms): 9 to 11 s each on 4 vCPUs (AMD EPYC).", "VASP, vdW-DF3-opt2 relaxation, 2 runs (4 atoms, 3 steps): 48 s (500 k-points) and 1.7 min (2,048 k-points) on 16 vCPUs.", "VASP, vdW-DF3-opt2 single point with band energies (4 atoms, 864 k-points, bands at 85 k-points): 33 s on 16 vCPUs (AMD EPYC).", "Together these used 67 vCPU-minutes."]}}